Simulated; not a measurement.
{"formula": "PbTeF6", "space_group": "P2_1/c", "property": "Bader charges", "method": {"name": "r²SCAN, with Bader's analysis of the density", "program": "our DFT code", "known_error": "In our tests on over 100 crystals, our DFT code's and VASP's mean charges of an element differed by 0.01 e in the median, and by about 0.3 e at most, in perchlorates, where our DFT code's match a calculation with all the electrons."}, "notes": ["Sites are numbered by element in the order of the structure's list, and are given only where an element's atoms differ by 0.05 e or more.", "A Bader charge is not an oxidation state: in a salt it's usually smaller, and in an alloy it also counts how the atoms share the space.", "Our own script averages the atoms' charges, and gives any maximum of the density on a bond between two like atoms of a non-metal or metalloid to those atoms.", "The values leave out spin–orbit coupling.", "The remaining notes are on the crystal's structure and ground state.", "Without spin–orbit coupling, the gap in r²SCAN of a halide of Tl or Pb is typically about 10% too narrow.", "With spin–orbit coupling a gap in r²SCAN is usually too narrow, so it needn't be nearer the real one than the gap without."], "caution": "The crystal's structure or ground state is in some doubt; see the notes after the results.", "structure": {"cell": {"a": 4.616, "b": 12.815, "c": 8.469, "beta": 101.8}, "sites": [["Pb", "4e", 0.145, 0.0047, 0.3034], ["Te", "4e", 0.4387, 0.7247, 0.5327], ["F", "4e", 0.1803, 0.6034, 0.4621], ["F", "4e", 0.2002, 0.1821, 0.4401], ["F", "4e", 0.244, 0.6888, 0.8367], ["F", "4e", 0.2795, 0.5323, 0.0833], ["F", "4e", 0.3045, 0.1201, 0.8397], ["F", "4e", 0.3822, 0.1726, 0.1333]], "relaxed_in": "r²SCAN", "starting_structure": "a calculated one from the Materials Project"}, "values": {"mean_charges_e": {"Pb": 1.66, "Te": 2.79, "F": -0.74}, "charges_of_unlike_sites_e": {"F1": -0.74, "F2": -0.74, "F3": -0.75, "F4": -0.78, "F5": -0.73, "F6": -0.71}, "mean_basin_volumes_Å3": {"Pb": 21.3, "Te": 14.5, "F": 14.5}}, "ground_state": {"method": "r²SCAN", "program": "our DFT code", "energy_above_hull_meV_per_atom": 0, "magnetic_order": "none"}, "notes_on_the_results": {"notes": ["The remaining notes are on the crystal's structure and ground state.", "The ground state's band edges weren't searched for again with spin–orbit coupling, so its gap with that may be too wide."]}, "run_times": {"this_property": ["Our DFT code, r²SCAN single point with Bader charges (32 atoms, 84 k-points): 21 s on 16 vCPUs (AMD EPYC)."]}}